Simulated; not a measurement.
{"formula": "V1.5Ru0.5O5", "space_group": "Pmmn", "property": "random alloy", "of": {"alloy": "(V1-xRux)2O5", "x": 0.25}, "method": {"name": "r²SCAN+rVV10 on a special quasirandom cell of 56 atoms, at 0 K and without the entropy of mixing; the gap is HSE06's without spin–orbit coupling, from that cell's highest filled level to its lowest empty one", "program": "The DFT code, and icet 4.0 for the arrangement", "known_error": "In our one test on a magnet of a 4d or 5d metal HSE06's gap was about 2 eV wider than the measured one, and in 44 magnetic insulators of 3d metals it missed by 0.7 eV on average."}, "notes": ["The gap is that of one small arrangement, whose outermost levels may lie on a few atoms, so it can differ in a larger cell.", "Without a U, r²SCAN's gap in a compound with moments on an open d shell can be several times too narrow, or missing.", "HSE06 can hold up the moments of an open d shell, and open a false gap in a compound that is really a metal, or make a real gap far too wide.", "r²SCAN+rVV10 can choose the wrong magnetic order for an end member, or give one to a crystal that really has none.", "Spin–orbit coupling is left out, though it is strong on Ru, and can change or remove the moments, and with them the order and any gap.", "The cell holds only 4 Ru atoms, so it is a rough stand-in for a random alloy.", "The formation energy is relative to hcp Ru, bcc V and O₂ molecules.", "The V₂O₅ on the hull lies 13 meV per atom below a measured form, which is in space group Pmmn (COD 2020756)."], "caution": "Some of these results are doubtful; see the notes after them.", "structure": {"origin_choice": 2, "cell": {"a": 3.672, "b": 11.586, "c": 4.068}, "sites": [[{"V": 0.75, "Ru": 0.25}, "4e", 0.25, 0.1001, 0.1032], ["O", "2a", 0.25, 0.25, 1.0045], ["O", "4e", 0.25, 0.1013, 0.4992], ["O", "4e", 0.25, 0.5681, 0.9891]], "relaxed_in": "r²SCAN+rVV10", "starting_structure": "one between the relaxed V2O5 and Ru2O5, both begun in the structure of V2O5, which is a measured one from the Crystallography Open Database"}, "values": {"band_gap_eV": 1.58, "mixing_energy_meV_per_atom": 42.9, "interaction_parameter_eV_per_shared_site": 0.8, "formation_energy_eV_per_atom": -2.063, "net_spin_moment_μB_per_atom": null, "mean_sizes_of_spin_moments_in_atomic_spheres_μB": {"Ru": 0.36}, "density_g_per_cm3": 3.97, "volume_Å3_per_atom": 12.36, "volume_above_vegards_law_percent": -0.4}, "ground_state": {"method": "r²SCAN+rVV10", "program": "dft", "energy_above_hull_meV_per_atom": 86}, "notes_on_the_results": {"notes": ["Those differ slightly, which adds to the error of any difference between the runs, and can by itself fail a check.", "Ru2O5 relaxes far from this structure, into space group Cmmm, and the mixing energy and Vegard's law are taken from that form.", "Among measured and predicted phases the hull is of V2O5 (P4/n) and Ru2O5 (C2/c), and lies 43 meV per atom below those end members.", "The cell's spins were started in the antiferromagnetic order that was found for Ru2O5. No other start was tried, so a lower state may exist, and a real alloy's spins may be disordered. The mixing energy is taken from each end member's own lowest state, which for V2O5 has no moments.", "The cell's net moment of 0.04 μB per atom doesn't count as a value, since it depends on how this one arrangement shares the atoms between the two directions of spin.", "The structure is the supercell's average, in V2O5's symmetry, and the atoms lie up to 0.21 Å from its sites. A learned potential took the relaxation's first steps, and DFT finished it."]}, "run_times": {"this_property": ["r²SCAN+rVV10 single point (14 atoms, 60 k-points, spin-polarised): 15 s on 4 vCPUs (Intel Xeon).", "r²SCAN+rVV10 relaxation, 2 runs (14 atoms): 7 s (224 k-points, 2 steps) and 9 s (60 k-points, 10 steps) on 16 vCPUs (AMD EPYC).", "r²SCAN+rVV10 relaxation (14 atoms, 48 k-points, 2 steps): 8 s on 4 vCPUs (Intel Xeon).", "r²SCAN+rVV10 single point with band energies (14 atoms, 48 k-points, bands at 97 k-points): 4 s on 16 vCPUs (AMD EPYC).", "r²SCAN+rVV10 single point with band energies, 2 runs (14 atoms, 48 k-points): 9 s (bands at 8 k-points) and 10 s (bands at 31 k-points) on 4 vCPUs.", "The learned potential PET-MAD, first guess at the structure, which DFT may not use (14 atoms): 17 s on 4 vCPUs (AMD EPYC).", "r²SCAN+rVV10 single point, 13 runs (14 atoms): from 7 s (112 k-points, light settings) to 28 s (112 k-points, spin-polarised, light settings) on 4 vCPUs (AMD EPYC), summing to 4.0 min.", "r²SCAN+rVV10 single point, 15 runs (spin-polarised): from 7 s (28 atoms, 56 k-points, light settings) to 4.2 min (56 atoms, 144 k-points) on 16 vCPUs (AMD EPYC), summing to 6.8 min.", "r²SCAN+rVV10 relaxation, 16 runs: from 11 s (14 atoms, 100 k-points, spin-polarised, 2 steps) to 5.5 min (56 atoms, 60 k-points, spin-polarised, 7 steps) on 16 vCPUs (AMD EPYC), summing to 17 min.", "r²SCAN+rVV10 single point (14 atoms, 112 k-points, spin-polarised, light settings): 4.2 min on 4 vCPUs (AMD EPYC).", "r²SCAN+rVV10 single point with band energies, 3 runs (spin-polarised): from 21 s (14 atoms, 540 k-points, bands at 204 k-points) to 7.4 min (56 atoms, 144 k-points, bands at 131 k-points) on 16 vCPUs (AMD EPYC), summing to 13 min.", "The learned potential PET-OMat, relaxations of the shaken end members, with the choice of their supercell (56 atoms): 89 s on 4 vCPUs (AMD EPYC).", "icet and the learned potential PET-OMat, search for a special quasirandom structure, and its relaxation to start DFT from (56 atoms): 65 s on 4 vCPUs (Intel Xeon).", "r²SCAN+rVV10 relaxation, unconverged (56 atoms, 60 k-points, spin-polarised, 6 steps): 8.8 min on 16 vCPUs (AMD EPYC).", "HSE06 single point with band energies (56 atoms, 12 k-points, bands at 2 k-points, spin-polarised): 3.0 min on 32 vCPUs (AMD EPYC).", "Together these used 15 vCPU-hours.", "Its runs, timed or not, include those on its pure end members."]}}